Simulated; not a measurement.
{"material": "amorphous Al₆₄Hf₃₆ oxide", "family": "amorphous high-κ oxides", "design": {"base": "Al", "second": "Hf", "second_percent": 36, "third": null, "third_percent": 0, "fourth": null, "fourth_percent": 0, "nitrogen": 0}, "nominal_atomic_percent": {"Al": 23.88, "Hf": 13.43, "O": 62.69}, "method": "One cell of this glass, which learned potentials quenched from the melt and DFT then relaxed. One cell's values scatter about the glass's. Springs kept the hot anions from pairing. So fast a quench leaves more disorder than a real glass has, and the composition may really crystallise or unmix. VASP then calculated the cells in r²SCAN+rVV10 at one k-point, without spin. A cell counts as relaxed if no force is over 0.15 eV/Å. A learned potential proposes how the ions follow a strain or a field, and directions in which it slides are pinned. That can leave one cell's modulus a fifth too high. The moduli are Voigt's averages, an upper bound. Neighbours are counted within 1.32 times the cation's usual distance to its three nearest anions, and their means are over the cations. The mean bond length averages each kind of bond's median. The formation energy is from the elements' crystals and molecules, whose runs had their own cutoff and k-meshes, with no correction. The electrons' responses are plain r²SCAN's. The spectrum is of independent electrons on a finer mesh, with the empty bands raised by HSE06's shift. Tauc's line is fitted where α is 30,000 to 200,000 per cm, and no gap is given where it ends well below the cells' lowest transitions. The index is at 633 nm, from ε∞ in a finite field, with that spectrum's dispersion.", "check_against_measurements": {"summary": "Against measurements on dense films and bulk glasses of oxides and oxynitrides, this method's mean error, and its root-mean-square error in a change, were: density 1% low and 5% (45 cases); Young's modulus 18% low and 21% (29 cases); index 1% high and 3% (34 cases); dielectric constant κ 3% low and 37% (76 cases); Tauc gap 13% low and 23% (31 cases, and 1 with no value). Over amorphous materials of all sorts, they were 1% high and 2% for 50 bond lengths, and 1% high and 13% for 53 coordination numbers. No formation energy or thermal conductivity was compared.", "properties": {"density": {"bar": "met", "least_change_taken_as_resolved": "12%"}, "Young's modulus": {"bar": "missed, with an error in a change of 21% (23% among films), against a bar of 11% and 64% for predicting no change", "least_change_taken_as_resolved": "26%"}, "refractive index": {"bar": "missed, with an error in a change of 4.1% among films, against a bar of 3.5% and 19% for predicting no change", "least_change_taken_as_resolved": "7%"}, "dielectric constant κ": {"bar": "missed, with an error in a change of 37% (45% among films), against a bar of 15% and 90% for predicting no change", "least_change_taken_as_resolved": "57%"}, "Tauc gap": {"bar": "missed, with an error in a change of 23%, against a bar of 9% and 39% for predicting no change", "least_change_taken_as_resolved": "26%"}, "mean bond length": {"bar": "missed, with an error in a change of 2.7% among films, against a bar of 2% and 22% for predicting no change", "least_change_taken_as_resolved": "4%"}, "mean coordination number": {"bar": "missed, with an error in a change of 13% (15% among films), against a bar of 10% and 69% for predicting no change", "least_change_taken_as_resolved": "17%"}}}, "atoms_in_the_cell": {"Al": 24, "Hf": 14, "O": 64}, "density_g_per_cm3": 5.906, "youngs_modulus_gpa": 154.445, "mean_coordination": 5.263, "mean_bond_length_angstrom": 1.941, "formation_energy_ev_per_atom": -3.413, "static_dielectric_constant": 11.869, "refractive_index": 1.845, "tauc_gap_ev": 5.884, "bulk_modulus_gpa": 130.83, "shear_modulus_gpa": 59.254, "electronic_dielectric_constant": 3.332, "hse06_gap_between_levels_at_gamma_ev": 5.794, "failures": [], "structure_from_the_learned_potential": {"cubic_cell_side_angstrom": 10.554, "positions_angstrom": {"Al": [[10.286, 3.466, 2.023], [5.147, 9.276, 3.045], [7.173, 10.352, 5.244], [0.773, 7.097, 9.36], [4.533, 6.655, 1.438], [10.268, 5.391, 3.979], [7.55, 4.888, 2.942], [1.977, 9.923, 6.7], [9.17, 8.93, 0.049], [7.992, 6.212, 5.889], [4.317, 0.219, 5.094], [2.737, 1.901, 2.288], [6.557, 4.929, 8.318], [2.939, 2.4, 5.536], [3.344, 1.666, 9.332], [0.612, 6.594, 1.381], [5.834, 2.178, 8.489], [4.029, 7.316, 4.632], [4.965, 10.175, 7.877], [5.519, 0.265, 0.136], [7.335, 7.981, 8.618], [8.013, 0.441, 8.088], [7.341, 6.513, 0.265], [0.196, 0.604, 9.07]], "Hf": [[2.868, 9.18, 0.516], [3.969, 5.034, 6.836], [0.962, 8.401, 3.886], [1.096, 3.751, 9.964], [0.752, 5.255, 6.853], [0.142, 0.361, 1.838], [2.649, 4.824, 3.53], [6.188, 2.011, 2.871], [8.137, 2.488, 0.233], [4.837, 3.917, 0.491], [3.84, 7.552, 8.437], [8.314, 7.974, 3.133], [9.749, 8.693, 6.759], [6.485, 2.997, 5.779]], "O": [[4.149, 5.062, 4.798], [1.648, 8.074, 1.791], [1.217, 2.539, 1.486], [10.512, 7.019, 7.822], [6.519, 3.812, 3.929], [2.644, 0.665, 5.695], [5.802, 5.744, 0.641], [3.906, 9.104, 4.421], [5.662, 10.292, 6.179], [8.026, 6.271, 1.835], [7.549, 6.32, 4.195], [8.726, 9.271, 8.743], [2.485, 3.649, 6.666], [9.344, 1.852, 1.893], [3.961, 7.52, 0.049], [1.169, 8.593, 5.874], [2.407, 6.859, 4.027], [4.959, 7.409, 2.967], [8.426, 10.296, 6.479], [9.729, 3.788, 0.33], [6.954, 3.596, 1.56], [3.431, 9.335, 7.43], [4.957, 5.767, 8.548], [3.158, 3.522, 9.9], [0.823, 4.986, 2.329], [10.249, 6.967, 3.029], [2.017, 8.329, 9.367], [7.246, 4.835, 6.637], [0.201, 4.05, 8.257], [6.819, 3.525, 9.471], [9.446, 8.547, 4.705], [7.905, 7.643, 6.888], [0.703, 10.317, 3.586], [7.213, 1.901, 7.31], [4.894, 9.59, 1.31], [1.295, 5.733, 10.406], [2.336, 0.318, 1.62], [3.622, 5.162, 1.742], [4.307, 1.359, 7.858], [9.695, 5.852, 5.64], [3.845, 10.47, 9.8], [9.198, 9.371, 1.845], [2.404, 6.072, 7.744], [9.188, 4.192, 3.267], [6.424, 0.347, 9.033], [4.997, 2.011, 10.179], [1.087, 4.737, 4.874], [0.471, 10.284, 7.582], [4.921, 0.504, 3.419], [10.117, 7.418, 0.102], [7.468, 8.247, 0.014], [2.46, 2.73, 3.841], [4.349, 2.642, 2.004], [7.548, 6.2, 9.098], [4.696, 2.177, 5.286], [4.363, 7.026, 6.344], [0.098, 10.122, 10.493], [5.649, 8.547, 8.432], [6.855, 1.033, 1.15], [6.856, 9.247, 3.818], [1.542, 1.693, 9.29], [7.243, 1.427, 4.537], [9.105, 1.364, 9.226], [5.337, 3.633, 7.449]]}}, "structure_relaxed_by_dft": {"cubic_cell_side_angstrom": 10.545, "positions_angstrom": {"Al": [[10.269, 3.457, 2.028], [5.143, 9.265, 3.048], [7.165, 10.345, 5.24], [0.779, 7.081, 9.346], [4.538, 6.65, 1.429], [10.26, 5.387, 3.98], [7.538, 4.888, 2.94], [1.973, 9.914, 6.694], [9.174, 8.92, 0.05], [7.974, 6.21, 5.882], [4.308, 0.219, 5.09], [2.737, 1.895, 2.295], [6.544, 4.926, 8.311], [2.924, 2.399, 5.534], [3.338, 1.669, 9.329], [0.615, 6.586, 1.383], [5.825, 2.175, 8.478], [4.033, 7.293, 4.632], [4.956, 10.169, 7.875], [5.519, 0.254, 0.135], [7.333, 7.981, 8.606], [8.01, 0.449, 8.074], [7.345, 6.507, 0.261], [0.195, 0.601, 9.063]], "Hf": [[2.858, 9.175, 0.508], [3.96, 5.034, 6.834], [0.963, 8.397, 3.883], [1.09, 3.744, 9.963], [0.746, 5.244, 6.844], [0.145, 0.37, 1.84], [2.653, 4.827, 3.521], [6.187, 2.011, 2.867], [8.13, 2.49, 0.229], [4.843, 3.914, 0.482], [3.836, 7.548, 8.431], [8.31, 7.965, 3.122], [9.747, 8.682, 6.75], [6.472, 2.997, 5.773]], "O": [[4.151, 5.068, 4.793], [1.647, 8.071, 1.794], [1.207, 2.523, 1.493], [10.5, 7.01, 7.813], [6.507, 3.807, 3.918], [2.636, 0.664, 5.689], [5.809, 5.738, 0.635], [3.9, 9.089, 4.423], [5.655, 10.29, 6.175], [8.033, 6.26, 1.826], [7.538, 6.315, 4.188], [8.728, 9.263, 8.734], [2.476, 3.65, 6.665], [9.318, 1.852, 1.892], [3.966, 7.52, 0.046], [1.176, 8.578, 5.874], [2.406, 6.848, 4.02], [4.952, 7.401, 2.962], [8.419, 10.289, 6.471], [9.716, 3.787, 0.335], [6.949, 3.595, 1.555], [3.427, 9.331, 7.423], [4.946, 5.76, 8.549], [3.152, 3.518, 9.894], [0.825, 4.975, 2.319], [10.243, 6.954, 3.027], [2.01, 8.327, 9.357], [7.222, 4.834, 6.628], [0.203, 4.037, 8.253], [6.804, 3.527, 9.469], [9.446, 8.528, 4.7], [7.896, 7.643, 6.879], [0.698, 10.318, 3.59], [7.214, 1.91, 7.308], [4.887, 9.581, 1.314], [1.308, 5.726, 10.395], [2.334, 0.317, 1.618], [3.626, 5.158, 1.732], [4.298, 1.362, 7.849], [9.675, 5.844, 5.637], [3.851, 10.456, 9.782], [9.202, 9.356, 1.845], [2.394, 6.076, 7.735], [9.179, 4.189, 3.265], [6.423, 0.35, 9.02], [4.994, 2.008, 10.172], [1.089, 4.738, 4.868], [0.468, 10.278, 7.573], [4.926, 0.498, 3.42], [10.117, 7.408, 0.099], [7.469, 8.243, 0.012], [2.456, 2.736, 3.839], [4.346, 2.636, 2.003], [7.538, 6.197, 9.084], [4.681, 2.176, 5.275], [4.365, 7.018, 6.349], [0.108, 10.112, 10.488], [5.647, 8.545, 8.424], [6.854, 1.03, 1.141], [6.856, 9.237, 3.822], [1.537, 1.693, 9.298], [7.235, 1.429, 4.539], [9.1, 1.36, 9.224], [5.323, 3.626, 7.446]]}}, "run_times": ["melt and quench on the learned potential PET-MAD-S 1.6, 6 runs (99 to 102 atoms): 6,459 to 9,044 s each on 4 vCPUs (AMD EPYC).", "r²SCAN+rVV10 relaxation in VASP, 6 runs (99 to 102 atoms): 198 to 369 s each on 16 vCPUs (AMD EPYC, Intel Xeon).", "r²SCAN response to a field in VASP, 4 runs (99 to 102 atoms): 593 to 1,551 s each on 16 vCPUs (AMD EPYC, Intel Xeon).", "r²SCAN+rVV10 force constants in VASP, 4 runs (99 to 102 atoms): 431 to 593 s each on 16 vCPUs (AMD EPYC, Intel Xeon).", "r²SCAN+rVV10 elastic constants in VASP, 6 runs (99 to 102 atoms): 603 to 1,334 s each on 16 vCPUs (AMD EPYC, Intel Xeon).", "HSE06 levels in VASP, 4 runs (99 to 102 atoms): 114 to 205 s each on 16 vCPUs (AMD EPYC).", "r²SCAN optical spectrum in VASP, 4 runs (99 to 102 atoms): 380 to 662 s each on 16 vCPUs (AMD EPYC, Intel Xeon)."]}